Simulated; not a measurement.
{"formula": "CdZnO2", "space_group": "P-4m2", "property": "electronic permittivity and Born charges", "method": {"name": "HSE06 perturbation theory, with the ions held, on the structure from r²SCAN", "program": "dft", "known_error": "In our tests of HSE06 on 19 crystals without moments, the electronic permittivity was typically 2% from the measured one, and at worst 35% too low."}, "notes": ["The indices and the reflectance, at normal incidence, hold well below the gap and above the vibrations, and the polarisability is by Clausius and Mossotti's relation. A single permittivity is a mean over directions, and the single index and the reflectance follow from the mean electronic permittivity. The principal indices are listed lowest first, and the birefringence is their spread.", "Tensors have x along a and y in the plane of a and b, and a Born tensor is that of the atom at its site's listed position, with a row for each direction of the field.", "The structure's stability wasn't tested in HSE06.", "The remaining notes are on the crystal's structure and ground state.", "The gap of an oxide of Zn, Cd, In or tetravalent Sn in r²SCAN is often half the real one."], "caution": "Some of these results are doubtful; see the notes after them.", "structure": {"cell": {"a": 3.363, "c": 4.9}, "sites": [["Cd", "1a", 0, 0, 0], ["Zn", "1c", 0.5, 0.5, 0.5], ["O", "2g", 0, 0.5, 0.2851]], "relaxed_in": "r²SCAN", "starting_structure": "a calculated one from the Alexandria database"}, "values": {"electronic_permittivity": 4.36, "refractive_index": 2.09, "principal_refractive_indices": [2.081, 2.081, 2.1], "birefringence": 0.018, "reflectance_below_the_gap": 0.124, "electronic_polarisability_Å3_per_formula_unit": 6.99, "electronic_permittivity_tensor": [[4.33, 0, 0], [0, 4.33, 0], [0, 0, 4.41]], "born_charges_e": [{"site": "Cd", "mean": 2.24, "tensor": [[2.2, 0, 0], [0, 2.2, 0], [0, 0, 2.33]]}, {"site": "Zn", "mean": 2.16, "tensor": [[2.19, 0, 0], [0, 2.19, 0], [0, 0, 2.1]]}, {"site": "O", "mean": -2.2, "tensor": [[-2.24, 0, 0], [0, -2.15, 0], [0, 0, -2.22]]}]}, "ground_state": {"method": "r²SCAN", "program": "dft", "energy_above_hull_meV_per_atom": 74, "magnetic_order": "none"}, "notes_on_the_results": {"notes": ["Where the gap without exact exchange is narrow or closed, as it is here, HSE06's electronic permittivity can be far off.", "The remaining notes are on the crystal's structure and ground state.", "Another structure of this formula, one from Alexandria in space group Pna2_1, lies 33 meV per atom below the crystal."]}, "run_times": {"this_property": ["HSE06 single point (4 atoms, 150 k-points): 8 s on 16 vCPUs (AMD EPYC).", "HSE06 DFPT permittivity and Born charges with their ground state (4 atoms, 150 k-points, 1,152-point k-mesh for the field's response in a reduced basis, 3,072-point k-mesh for the sum of the electric susceptibility, 48-point k-mesh for the exact exchange in that response): 3.7 min on 16 vCPUs (AMD EPYC).", "Together these used 61 vCPU-minutes."]}}